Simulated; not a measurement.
{"formula": "LaRh3Pd2", "space_group": "P6/mmm", "property": "Bader charges", "method": {"name": "r²SCAN, with Bader's analysis of the density", "program": "our DFT code", "known_error": "In our tests on over 100 crystals, our DFT code's and VASP's mean charges of an element differed by 0.01 e in the median, and by about 0.3 e at most, in perchlorates, where our DFT code's match a calculation with all the electrons."}, "notes": ["A Bader charge is not an oxidation state: in a salt it's usually smaller, and in an alloy it also counts how the atoms share the space.", "Our own script averages the atoms' charges, and gives any maximum of the density on a bond between two like atoms of a non-metal or metalloid to those atoms.", "Electrons between the atoms, as in an electride, count as an atom's unless the density has a maximum there."], "caution": "The crystal's structure or ground state is in some doubt; see the notes after the results.", "values": {"mean_charges_e": {"La": 1.68, "Rh": -0.31, "Pd": -0.37}, "mean_basin_volumes_Å3": {"La": 20.1, "Rh": 17.7, "Pd": 16.4}}, "structure": {"cell": {"a": 5.3, "c": 4.362}, "sites": [["La", "1a", 0, 0, 0], ["Rh", "3g", 0.5, 0, 0.5], ["Pd", "2c", "1/3", "2/3", 0]], "relaxed_in": "r²SCAN", "starting_structure": "a calculated one from the Alexandria database"}, "ground_state": {"method": "r²SCAN", "program": "our DFT code", "energy_above_hull_meV_per_atom": 62, "magnetic_order": "antiferromagnetic", "kind_of_order_is_decided_in_this_method": false}, "notes_on_the_results": {"notes": ["The remaining notes are on the crystal's structure and ground state.", "The magnetic order is undecided, since the lowest states are too close to rank with confidence. Only some starts reach its moments, and DFT often gives such a metal moments that the real one lacks, so this one's may not be real."]}, "run_times": {"this_property": ["Our DFT code, r²SCAN single point with Bader charges (12 atoms, 600 k-points, spin-polarised): 29 s on 16 vCPUs (AMD EPYC)."]}}